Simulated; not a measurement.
{"formula": "Fe2Ni3Ir2", "space_group": "C2/m", "property": "relaxed structure and formation energy", "method": {"name": "r²SCAN", "program": "dft", "known_error": "On magnetic metals in our tests, it missed measured formation enthalpies by 0.08 eV per atom and volumes by 2% on average. Its competing phases and elements may have used any of our builds. Put on one zero, their energies agreed within 0.13 meV per atom in nine of ten, but about one magnetic run in fifty ended in another state."}, "notes": ["A learned potential took the relaxation's first steps, and DFT finished it. No distortion of lower symmetry was looked for, except any that an order of spins or orbitals brings, so the crystal may be unstable against one.", "The values with spin–orbit coupling rest on a further run, with no atom moved and the spins started along c. All the others leave it out.", "The hull is built from a list of measured and predicted phases of these elements, in the same method. Most of those were relaxed by a learned potential and then loosely by DFT, which in a few left the potential's cell as it was.", "In our tests the cohesive energies of 22 transition metals missed by 0.4 eV per atom on average, and a compound carries its elements' errors in proportion.", "The states at the Fermi level are averaged over about 0.1 eV.", "A label such as Ni1 counts that element's sites, in the structure's order.", "The formation energy is relative to ferromagnetic bcc Fe, ferromagnetic fcc Ni and fcc Ir.", "Our list of phases has no other structure of this formula, so none was compared.", "r²SCAN puts the magnetic metals Cr, Fe and Co too low in energy beside many of their compounds, so one that has been made can seem unstable, most of all where that element is among its competing phases. In our tests, the formation energies of CoSb, Co₂P, Zr₂Co, HfCo₂, FeGe, FeSi and Cr₃Si lay about 0.1 to 0.2 eV per atom above measured ones, but those of Pt's alloys with Cr or Fe (CrPt₃, FePt, FePt₃ and Fe₃Pt) lay about as far below.", "r²SCAN can give a metal moments that are too large, or that the real one lacks, and can choose the wrong order."], "structure": {"cell": {"a": 8.29, "b": 3.606, "c": 5.762, "beta": 98.18}, "sites": [["Fe", "4i", 0.4266, 0, 0.2717], ["Ni", "2a", 0, 0, 0], ["Ni", "4i", 0.2888, 0, 0.8674], ["Ir", "4i", 0.1408, 0, 0.4224]], "relaxed_in": "r²SCAN", "before_relaxation": {"source": "a calculated one from the Alexandria database", "space_group": "C2/m", "cell": {"a": 8.32, "b": 3.651, "c": 5.724, "beta": 97.65}, "sites": [["Fe", "4i", 0.4263, 0, 0.2751], ["Ni", "2a", 0, 0, 0], ["Ni", "4i", 0.2864, 0, 0.8666], ["Ir", "4i", 0.141, 0, 0.4225]]}}, "values": {"formation_energy_eV_per_atom": -0.055, "energy_above_hull_meV_per_atom": 81, "cohesive_energy_eV_per_atom": 5.42, "band_gap_eV": 0.0, "states_at_fermi_level_per_eV_per_atom": 0.87, "unenhanced_sommerfeld_coefficient_mJ_per_K2_per_mol_of_atoms": 2.04, "density_g_per_cm3": 13.09, "volume_Å3_per_atom": 12.18, "magnetic_order": "ferromagnetic", "kind_of_order_is_decided_in_this_method": true, "net_moment_μB_per_formula_unit": 8.7, "formation_energy_with_spin_orbit_eV_per_atom": -0.059, "band_gap_with_spin_orbit_eV": 0.0, "states_at_fermi_level_with_spin_orbit_per_eV_per_atom": 0.88, "dimensions_of_bonding": 3, "is_polar": false, "nearest_neighbours_Å": {"Fe–Ni": 2.44, "Ni–Ir": 2.55}, "neighbours": {"Fe": "6 Ni at 2.44 to 2.60 Å, 5 Ir (2 at 2.59 and 3 at 2.64 Å) and 1 Fe at 2.74 Å [cuboctahedron]", "Ni1": "4 Fe at 2.52 Å, 2 Ir at 2.55 Å and 6 Ni (4 at 2.55 and 2 at 2.61 Å) [cuboctahedron]", "Ni2": "4 Fe (1 at 2.44, 2 at 2.58 and 1 at 2.60 Å), 5 Ni (2 at 2.51, 2 at 2.55 and 1 at 2.61 Å) and 3 Ir (2 at 2.58 and 1 at 2.68 Å) [cuboctahedron]", "Ir": "4 Ni (1 at 2.55, 2 at 2.58 and 1 at 2.68 Å), 5 Fe (2 at 2.59 and 3 at 2.64 Å) and 3 Ir at 2.62 Å [cuboctahedron]"}, "lowest_mixture_of_other_formulas": [{"formula": "FeNi3", "space_group": "Pm-3m", "share_of_atoms": 0.571, "formation_energy_eV_per_atom": -0.13, "structure_is_from": "the Materials Project"}, {"formula": "FeIr", "space_group": "Pm-3m", "share_of_atoms": 0.238, "formation_energy_eV_per_atom": -0.2, "structure_is_by_analogy": true}, {"formula": "FeIr7", "space_group": "Fm-3m", "share_of_atoms": 0.191, "formation_energy_eV_per_atom": -0.071, "structure_is_from": "Alexandria"}], "energy_above_that_mixture_meV_per_atom": 81}, "run_times": {"relaxation_and_ground_state": ["The learned potential PET-OMat, first guess at the structure, which DFT may not use (7 atoms): 10 s on 4 vCPUs (AMD EPYC).", "r²SCAN single point, 2 runs (7 atoms): 10 s (108 k-points, spin-polarised) and 14 s (576 k-points, light settings) on 4 vCPUs (AMD EPYC).", "r²SCAN single point, 18 runs (spin-polarised): from 10 s (7 atoms, 768 k-points, light settings) to 93 s (28 atoms, 192 k-points, light settings) on 16 vCPUs (AMD EPYC), summing to 6.7 min.", "r²SCAN relaxation, 3 runs (spin-polarised, 6 steps): from 19 s (7 atoms, 480 k-points) to 36 s (14 atoms, 240 k-points) on 16 vCPUs (AMD EPYC), summing to 79 s.", "r²SCAN single point with band energies, 2 runs (7 atoms, 1,120 k-points, bands at 355 k-points, spin-polarised): 28 s each on 16 vCPUs (AMD EPYC).", "r²SCAN single point with density of states (7 atoms, 225 k-points, 1,800-point k-mesh for the density of states, spin-polarised): 20 s on 16 vCPUs (AMD EPYC).", "r²SCAN+SOC single point with density of states (7 atoms, 225 k-points, 1,800-point k-mesh for the density of states): 39 s on 16 vCPUs (AMD EPYC).", "Together these used 2.7 vCPU-hours."]}}